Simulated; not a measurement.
{"formula": "CsAgHfTe3", "space_group": "P2_1/m", "property": "point defect", "of": {"defect": "N on Te's site", "site": ["Te", "2e", 0.5338, 0.25, 0.8705]}, "method": {"name": "HSE06 supercell at one k-point, with the atoms held where r²SCAN+rVV10 left them after a search in PBEsol, and corrected for its size", "program": "VASP 6.6.1, with our DFT code for the band gap and the permittivities, and pydefect 0.10.1 for the correction"}, "notes": ["Only the nearest neighbours are listed, so longer bonds may be left out.", "A shallow level's depth isn't the hybrid's own, since the model takes its mass and permittivity from the study in r²SCAN.", "The remaining notes are on the crystal's structure and ground state.", "r²SCAN+rVV10 puts Cu's and Ag's filled d levels too high, so such a compound's gap is typically 0.6 to 1.1 eV too narrow, and can close.", "With spin–orbit coupling a gap in r²SCAN+rVV10 is usually too narrow, so it needn't be nearer the real one than the gap without."], "caution": "Some of these results are doubtful; see the notes after them.", "structure": {"cell": {"a": 9.495, "b": 4.231, "c": 10.968, "beta": 113.51}, "sites": [["Cs", "2e", 0.2496, 0.25, 0.2774], ["Ag", "2e", 0.0723, 0.25, 0.6004], ["Hf", "2e", 0.6935, 0.25, 0.1632], ["Te", "2e", 0.1119, 0.25, 0.8663], ["Te", "2e", 0.5338, 0.25, 0.8705], ["Te", "2e", 0.7472, 0.25, 0.4348]], "relaxed_in": "r²SCAN+rVV10", "starting_structure": "a calculated one, made by putting other elements into a structure from the Materials Project or the Crystallography Open Database and relaxing it with the learned potential PET-OMat"}, "values": {"host_band_gap_eV": 0.77, "stable_charges": [0, -1], "transition_levels": [{"charges": "0/-1", "above_valence_band_eV": 0.03, "below_conduction_band_eV": 0.74, "kind": "shallow acceptor"}]}, "ground_state": {"method": "r²SCAN+rVV10", "program": "our DFT code", "energy_above_hull_meV_per_atom": 0, "magnetic_order": "none"}, "notes_on_the_results": {"notes": ["Charges from +1 to −1 were calculated, in a supercell of 48 atoms whose images lie 11.3 Å apart. There, at one mean-value k-point, away from Γ, VASP relaxed twelve defect structures with PBEsol, and then, with r²SCAN+rVV10, the best at each charge that the defect held. A relaxation stops, often at its first step in the second functional, once it is predicted to gain under 4 meV more in the first or 8 meV in the second, and that gain is counted. One that runs out of steps may have up to 50 meV left. The size correction (after Kumagai and Oba) uses a static permittivity of 8 to 24 by axis, from our DFT code's perturbation theory with r²SCAN. That functional gives this crystal a direct gap of only 0.49 eV, so the permittivity is a rough one, from a coarse k-mesh that avoids the points of high symmetry. Of three sites it is on the one that is lowest at a charge of −1, by 0.68 and 2.23 eV in PBEsol. Its other charges were started only there, and on another site its levels may differ.", "VASP then ran HSE06 on two of the defect's structures and on the perfect cell, with the atoms held. Those are the states that were stable in r²SCAN or might become so, and the hybrid hasn't tested any other charge. The valence-band top is the perfect cell's highest level, moved by r²SCAN's step from its k-point to the true top, and the gap of 0.8 eV is HSE06's by our DFT code. These values leave out spin–orbit coupling, which narrows the ground state's gap by 0.13 eV.", "As the Fermi level rises through the gap, the defect's charge goes from 0 to −1. (0/−1) is shallow: no deeper state of its hole was found, and a hydrogen-like model with a calculated band mass of 0.41 free-electron masses binds it by roughly 0.031 eV. No positive state was found to be stable in the gap.", "Counting from the valence-band top, the study from r²SCAN+rVV10's energies, in the same gap, has (0/−1) shallow, about 0.031 eV from the valence-band top by a hydrogen-like model.", "At a charge of −1, it has 3 Hf at 2.07 Å, where Te had 3 Hf at 2.94 Å and 2 Cs at 3.74 Å (of which 2 Cs are now 4.46 to 4.48 Å away), and lies 0.9 Å off the site."], "on_the_method": {"known_error": "Only two deep acceptors' levels were checked, which were 0.06 and 0.13 eV deeper than measured."}}, "run_times": {"this_property": ["Our DFT code, r²SCAN single point (12 atoms, 24 k-points): 13 s on 4 vCPUs (Intel Xeon).", "Our DFT code, r²SCAN single point (12 atoms, 120 k-points): 12 s on 16 vCPUs (Intel Xeon).", "Our DFT code, r²SCAN single point with band energies (12 atoms, 60 k-points, bands at 118 k-points): 37 s on 16 vCPUs (Intel Xeon).", "Our DFT code, r²SCAN single point with band energies, 2 runs (12 atoms): 26 s (48 k-points, bands at 4 k-points) and 41 s (60 k-points, bands at 21 k-points) on 4 vCPUs (Intel Xeon).", "Our DFT code, HSE06 single point, 2 runs (12 atoms, 48 k-points): 2.1 to 2.3 min each on 32 vCPUs (Intel Xeon).", "Our DFT code, r²SCAN DFPT permittivity and Born charges with their ground state (12 atoms, 30 k-points): 3.0 min on 16 vCPUs (AMD EPYC).", "Our DFT code, r²SCAN DFPT Γ-point phonons with their ground state (12 atoms, 30 k-points): 29 min on 16 vCPUs (Intel Xeon).", "pydefect, finite-size charge corrections, 12 runs: 2 to 5 s each on 4 vCPUs (Intel Xeon), summing to 32 s.", "Its runs, timed or not, include those on the perfect crystal, and the semilocal search for the defect's structures."]}}